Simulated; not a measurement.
{"formula": "KTl2UBr6", "space_group": "R3", "property": "orbital make-up of the electronic states", "method": {"name": "r²SCAN+U (U = 1 eV on uranium), with Löwdin's projections of the states", "program": "dft", "known_error": "We haven't tested it with a U on an f shell, and without a U another choice of orbitals often changes a share by 10 to 60% of itself, and typically moves a centre by 0.1 eV, or by 0.3 for an early metal's d and 0.7 for a metal's p."}, "notes": ["The DFT code projects the states on free atoms' orbitals, made orthogonal by Löwdin's method, and our own script averages over energy, so counts and shares are approximate.", "A shell's centre is the mean energy of the middle 80% of its filled states, over all its element's atoms, and its marks are the means around their 10% and 90% points. Its count includes its share of the bonds, so a formally empty shell has one too.", "Energies are from the valence-band top, and states are counted down to −12 eV, or −17 for K 3p, Tl 6s, Tl 6p, U 6d and Br 4p. A shell may have gaps between its marks, so its centre is a mean and needn't be a level. Weight in a distant band can pull a mark far out, and the centre too.", "The U lowers the filled states of the shell that it acts on and raises the empty ones, so these figures depend on its size.", "In reality the 5f states of U are much changed by spin–orbit coupling and by correlation, which are left out, so their figures are only a rough guide.", "The shares of the highest filled and the lowest empty state are means over any states that are degenerate with them. Those within 0.3 eV can differ, since a flatter band nearby can outweigh that state.", "The rest of the states lies in shells that aren't named, such as most elements' outer s, or in no orbital, as between the atoms. Most metals' empty p shells aren't projected on, so their neighbours' counts and shares take in part of that weight.", "The d shell of U is wide enough to take in part of the neighbours' states, so its weight in the filled states can be too high.", "These states are calculated without spin–orbit coupling, which would split Br 4p and Tl 6p.", "The remaining notes are on the crystal's structure and ground state.", "The ground state's moments on uranium are the spins alone, without the orbital moments that spin–orbit coupling brings. The real moments on uranium, and their order, may be quite different, or they may vanish.", "In our tests on UO₂, CeO₂ and CeF₃, the gap in r²SCAN+U was about 1 to 3 eV too narrow (against the measured gaps in Chen and Kaltsoyannis, J. Phys. Chem. C 126, 11426, 2022; Lukens et al., Chemical Science, 2023; and Itoh et al., Journal of Luminescence, 2009).", "With spin–orbit coupling a gap in r²SCAN+U is usually too narrow, so it needn't be nearer the real one than the gap without.", "r²SCAN+U can choose the wrong magnetic order, or give one to a crystal that really has none."], "caution": "The crystal's structure or ground state is in some doubt; see the notes after the results.", "values": {"filled_shells": {"K 3p": {"electrons_per_atom": 6.0, "centre_eV": -14.09, "lower_mark_eV": -14.2, "upper_mark_eV": -14.1}, "Tl 6s": {"electrons_per_atom": 2.0, "centre_eV": -5.14, "lower_mark_eV": -6.1, "upper_mark_eV": -2.2}, "Tl 6p": {"electrons_per_atom": 0.7, "centre_eV": null, "lower_mark_eV": null, "upper_mark_eV": -2.9}, "U 6d": {"electrons_per_atom": 1.7, "centre_eV": null, "lower_mark_eV": null, "upper_mark_eV": -3.0}, "U 5f": {"electrons_per_atom": 3.2, "centre_eV": -0.08, "lower_mark_eV": -1.8, "upper_mark_eV": 0.0}, "Br 4p": {"electrons_per_atom": 5.4, "centre_eV": -3.25, "lower_mark_eV": -4.2, "upper_mark_eV": -2.5}}, "shares_within_0.3_eV_of_the_valence_band_top_percent": {"U 5f": 95, "Br 4p": 4}, "shares_within_0.3_eV_of_the_conduction_band_bottom_percent": {"U 5f": 52, "Tl 6p": 26, "U 6d": 11, "Br 4p": 5, "the rest": 6}, "shares_of_the_highest_filled_state_percent": {"U 5f": 93, "Br 4p": 6, "Tl 6s": 1}, "shares_of_the_lowest_empty_state_percent": {"Tl 6p": 39, "U 6d": 37, "U 5f": 13, "Br 4p": 4, "the rest": 7}, "other_spins_edge_below_the_valence_band_top_eV": 1.96, "other_spins_edge_above_the_conduction_band_bottom_eV": 0.12, "top_and_bottom_have_opposite_spins": false}, "structure": {"cell": {"a": 8.217, "c": 20.606}, "sites": [["K", "3a", 0, 0, 0], ["Tl", "3a", 0, 0, 0.2087], ["Tl", "3a", 0, 0, 0.7178], ["U", "3a", 0, 0, 0.508], ["Br", "9b", 0.0192, 0.7329, 0.5981], ["Br", "9b", 0.0613, 0.3385, 0.101]], "relaxed_in": "r²SCAN+U (U = 1 eV on uranium)", "starting_structure": "a calculated one from the Alexandria database"}, "ground_state": {"method": "r²SCAN+U", "program": "dft", "energy_above_hull_meV_per_atom": 35, "magnetic_order": "ferromagnetic", "kind_of_order_is_decided_in_this_method": false}, "notes_on_the_results": {"notes": ["Part of Tl 6p lies far down, among the s bands, which pull its lower mark down to −15.4 eV, and can pull its centre too, which comes out at −5.01 eV, so neither is given as a value.", "Part of U 6d lies far down, among the s bands, which pull its lower mark down to −15.5 eV, and can pull its centre too, which comes out at −5.36 eV, so neither is given as a value.", "The highest energy at which K 3p holds most of the states is −14.05 eV, and the next band begins 2.35 eV above that.", "The remaining notes are on the crystal's structure and ground state.", "The magnetic order is undecided, since the lowest states are too close to rank with confidence. The spins lie 8.2 Å or more apart and hardly couple, so they would be paramagnetic at all but the lowest temperatures.", "The gap depends on the order: in r²SCAN+U and on the same k-points, another state, with opposed spins and no net moment, has a gap that is 0.08 eV wider.", "The electrons with a U may settle in several states, and this is the lowest that a search found in this cell."]}, "run_times": {"this_property": ["r²SCAN+U single point with density of states (10 atoms, 4×4×4 k-mesh, 9×9×9 k-mesh for the density of states, spin-polarised): 91 s on 16 vCPUs (Intel Xeon)."]}}